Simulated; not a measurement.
{"formula": "NbFePt3", "space_group": "C2/c", "property": "electric field gradients and quadrupole couplings", "method": {"name": "r²SCAN", "program": "dft", "known_error": "These runs use the DFT code's usual PAW data, as the ground state did."}, "notes": ["The gradients are for atoms at rest. Vzz is the tensor's principal value of largest size. A coupling is the size of eQVzz/h, for the isotope's tabulated quadrupole moment Q (Stone, IAEA, INDC(NDS)-0833, 2021). A site's number counts its element's sites in the structure's order.", "Spin–orbit coupling is left out, which can move the gradients at and beside Pt. In our tests it moved some heavy elements' by next to nothing, and Bi's in Bi₂Se₃ by over half.", "The gradients are those of the magnetic state, whose order, uneven filling of the orbitals or slight distortion can give a site a gradient or an asymmetry that the structure's symmetry forbids. Where it makes a site's atoms differ, the largest is given. An NQR line leaves out the hyperfine field of that order, which would split it.", "The remaining notes are on the crystal's structure and ground state.", "r²SCAN puts the magnetic metals Cr, Fe and Co too low in energy beside many of their compounds, so one that has been made can seem unstable, most of all where that element is among its competing phases.", "r²SCAN can give a metal moments that are too large, or that the real one lacks, and can choose the wrong order."], "caution": "Some of these results are doubtful; see the notes after them.", "values": {"sites": {"Nb": {"Vzz_1e21_V_per_m2": 3.05, "asymmetry": 0.55, "isotope": "93Nb", "quadrupole_coupling_size_MHz": 23.6, "highest_NQR_line_MHz": 3.84}, "Fe": {"Vzz_1e21_V_per_m2": -4.66, "asymmetry": 0.48}, "Pt1": {"Vzz_1e21_V_per_m2": 7.98, "asymmetry": 0.21, "Vzz_axis": "at 51° to its shortest bond (to Fe)"}, "Pt2": {"Vzz_1e21_V_per_m2": 3.78, "asymmetry": 0.68, "Vzz_axis": "at 90° to its shortest bond (to Pt)"}, "Pt3": {"Vzz_1e21_V_per_m2": 9.22, "asymmetry": 0.08, "Vzz_axis": "at 51° to its shortest bond (to Fe)"}}}, "structure": {"cell": {"a": 4.781, "b": 14.087, "c": 4.771, "beta": 109.28}, "sites": [["Nb", "4e", 0, 0.1469, 0.25], ["Fe", "4e", 0, 0.3571, 0.25], ["Pt", "4e", 0, 0.5543, 0.25], ["Pt", "4e", 0, 0.7497, 0.25], ["Pt", "4e", 0, 0.9465, 0.25]], "relaxed_in": "r²SCAN", "starting_structure": "a calculated one from the Alexandria database"}, "ground_state": {"method": "r²SCAN", "program": "dft", "energy_above_hull_meV_per_atom": 55, "magnetic_order": "ferromagnetic"}, "notes_on_the_results": {"notes": ["By Löwdin's projections in the DFT code, Pt1's d orbitals hold 8.96 electrons, and dxy + dx²−y² − (dxz + dyz)/2 − dz² is +0.04, with z along the axis of Vzz; Pt2's d orbitals hold 8.92 electrons, and dxy + dx²−y² − (dxz + dyz)/2 − dz² is −0.02, with z along the axis of Vzz; Pt3's d orbitals hold 8.94 electrons, and dxy + dx²−y² − (dxz + dyz)/2 − dz² is +0.02, with z along the axis of Vzz. These counts move charge from anions to cations, so they compare only between sites with like neighbours, and to about 0.03 electron. A positive imbalance makes Vzz more positive, but uneven p orbitals, which aren't counted, often outweigh it.", "The gradient at Pt1, Pt2 and Pt3 is what is left of large parts that cancel.", "At Nb and Fe, a coarser mesh of k-points may change the gradient by up to a quarter, or by 0.04 × 10²¹ V/m² where it is small.", "We haven't compared a gradient at Pt1, Pt2 and Pt3 with measurement, so the known error doesn't cover it."]}, "run_times": {"this_property": ["r²SCAN single point with electric field gradients (10 atoms, 2,700 k-points, spin-polarised): 2.9 min on 16 vCPUs (Intel Xeon).", "r²SCAN single point with electric field gradients on a coarser k-mesh as a check (10 atoms, 1,512 k-points, spin-polarised): 2.9 min on 16 vCPUs (Intel Xeon).", "r²SCAN single point (10 atoms, 768 k-points, spin-polarised): 80 s on 16 vCPUs (AMD EPYC).", "Together these used 1.9 vCPU-hours."]}}